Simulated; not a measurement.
{"formula": "RbV(SO4)2", "space_group": "R-3", "property": "magnetic ground state among collinear orders", "method": {"name": "r²SCAN+U (U = 1 eV on V)", "program": "dft", "known_error": "On oxides and halides with a U in our tests, it told rightly whether a magnet has a net moment or is an antiferromagnet in 158 of 184, missed measured ordered moments by 0.3 μB on average, and gave an order to 10 of 11 that really have none. Its competing phases and elements may have used any of our builds. Put on one zero, their energies agreed within 0.13 meV per atom in nine of ten, but about one magnetic run in fifty ended in another state."}, "notes": ["The moments are spins alone, and a site's is that within a sphere whose radius is about 0.4 of its atom's shortest bond.", "In our tests on oxides, the gap in r²SCAN with a U missed measured ones by 0.5 eV on average, and was about as often too wide as too narrow."], "caution": "Some of these results are doubtful; see the notes after them.", "values": {"magnetic_order": "ferromagnetic", "kind_of_order_is_decided_in_this_method": false, "net_moment_μB_per_formula_unit": 2.0, "magnetisation_T": 0.14, "site_moments_μB": {"V": 1.58}, "list_of_orders": [{"order": "spins opposed in none of the V–V pairs at 4.84 Å and all at 8.74 Å", "energy_meV_per_magnetic_atom": 0.0}, {"order": "parallel spins", "energy_meV_per_magnetic_atom": 0}, {"order": "spins opposed in 2/3 of the V–V pairs at 4.84 Å and 2/3 at 8.74 Å", "energy_meV_per_magnetic_atom": 0.7}, {"order": "spins opposed in 2/3 of the V–V pairs at 4.84 Å and 1/3 at 8.74 Å", "energy_meV_per_magnetic_atom": 0.7}]}, "structure": {"cell": {"a": 4.84, "c": 24.854}, "sites": [["Rb", "3a", 0, 0, 0], ["V", "3b", 0, 0, 0.5], ["S", "6c", 0, 0, 0.2344], ["O", "6c", 0, 0, 0.2928], ["O", "18f", 0.029, 0.3946, 0.8808]], "relaxed_in": "r²SCAN+U (U = 1 eV on V)", "starting_structure": "a calculated one from the Alexandria database"}, "ground_state": {"method": "r²SCAN+U", "program": "dft", "energy_above_hull_meV_per_atom": 0}, "notes_on_the_results": {"notes": ["By their coarse meshes of k-points, the list's energies can be several meV off.", "The lowest orders that were compared lie within 1 meV per magnetic atom of each other, so in this method the crystal would order only below about 10 K, if at all, unless other pairs of spins couple more strongly.", "The magnetic order is undecided, since the lowest states are too close to rank with confidence. One of them has opposed spins and no net moment, and the values are for another.", "This is the lowest state found from five collinear starts. The list's distances and energies, per V, are from rougher runs with fewer k-points, on the structure relaxed from parallel spins. With the full k-points, and relaxed only where that promised a gain, the best other state lies within 0.1 meV per V of it. In the rougher runs, an opposed order at +0.7 meV per V has a gap in r²SCAN+U that is 0.18 eV wider than parallel spins'. The list leaves out the state without moments, which lies at +2099.", "The electrons with a U may settle in several states, and this is the lowest that a search found in this cell."]}}